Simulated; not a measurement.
{"formula": "InGa3Sb4", "space_group": "P-43m", "property": "Raman spectrum", "method": {"name": "harmonic modes at Γ, from force constants by displacements in r²SCAN+rVV10, and Born charges and Raman tensors by perturbation theory in r²SCAN, with Placzek's formula for a powder's areas at 532 nm and 300 K, off resonance", "program": "The DFT code, with our own scripts for the modes, their symmetries and their areas", "known_error": "In our tests on 40 insulators, half of 110 measured Raman lines were met within 1.4%, and nine in ten within 7%."}, "notes": ["Strongest means of largest area. Widths aren't calculated, and a narrow line may stand taller.", "Only a few kinds of bond are examined in naming a mode's motion, so it may also stretch others.", "The values leave out spin–orbit coupling.", "The remaining notes are on the crystal's structure and ground state.", "With spin–orbit coupling a gap in r²SCAN+rVV10 is usually too narrow, so it needn't be nearer the real one than the gap without."], "caution": "Some of these results are doubtful; see the notes after them.", "values": {"lines_allowed_by_symmetry": 6, "strongest_line_cm-1": null, "strongest_line_percent_of_area": null, "strongest_line_efficiency_1e-9_per_cm_per_sr": null, "total_efficiency_1e-9_per_cm_per_sr": null, "lines": [{"frequency_cm-1": 47, "symmetry": "T2", "area_percent_of_strongest": null, "kinetic_energy_and_motion": "Sb 51%, In 30%, Ga 19%"}, {"frequency_cm-1": 153, "symmetry": "E", "area_percent_of_strongest": null, "kinetic_energy_and_motion": "Sb 100%"}, {"frequency_cm-1": 164, "symmetry": "A1", "area_percent_of_strongest": null, "kinetic_energy_and_motion": "Sb 100%"}, {"frequency_cm-1": 184, "symmetry": "T2", "area_percent_of_strongest": null, "kinetic_energy_and_motion": "In 53%, Sb 30%, Ga 16%; stretches In–Sb"}, {"frequency_cm-1": 205, "symmetry": "T2", "area_percent_of_strongest": null, "kinetic_energy_and_motion": "Ga 76%, Sb 23%; stretches Ga–Sb"}, {"frequency_cm-1": 216, "symmetry": "T2", "area_percent_of_strongest": null, "kinetic_energy_and_motion": "Ga 63%, Sb 35%; stretches Ga–Sb"}], "optical_modes_by_where_symmetry_allows_them": {"Raman": "A1 + E", "Raman and infrared": "4T2", "neither Raman nor infrared": "2T1"}, "mean_electronic_permittivity": null}, "structure": {"cell": {"a": 6.211}, "sites": [["In", "1a", 0, 0, 0], ["Ga", "3c", 0, 0.5, 0.5], ["Sb", "4e", 0.2583, 0.2583, 0.2583]], "relaxed_in": "r²SCAN+rVV10", "starting_structure": "an ordered model of a disordered alloy, made by putting other elements into a structure from the Materials Project or the Crystallography Open Database and relaxing it with the learned potential PET-OMat"}, "ground_state": {"method": "r²SCAN+rVV10", "program": "dft", "energy_above_hull_meV_per_atom": 14, "magnetic_order": "none"}, "notes_on_the_results": {"notes": ["In r²SCAN+rVV10 the crystal has almost no gap, so any laser would be in resonance.", "In r²SCAN+rVV10 the least direct gap is only 0.19 eV, under our limit of 0.3 eV, below which the response to a field may not be converged.", "In r²SCAN+rVV10 the least direct gap is only 0.19 eV, under our limit of 0.7 eV, below which a response of third order depends strongly on the gap, and may not be converged. So the lines' areas, the permittivity and any longitudinal frequency are unsettled, and nothing that rests on them counts as a value.", "Its lines under 50 cm⁻¹ aren't counted among the strongest, in the shares or in the efficiencies. They lie close to the laser's own line, and their areas go nearly as the inverse square of an unsure frequency. As calculated, and in percent of the strongest line above 50 cm⁻¹, the area is 3 at 47 cm⁻¹.", "By the unsettled areas, the line of largest area above 50 cm⁻¹, at 216 cm⁻¹ and of symmetry T2, has an efficiency of 216330 × 10⁻⁹ per cm and steradian, and 83% of the area of all the transverse lines above 50 cm⁻¹. Together, they have 261666 × 10⁻⁹ per cm and steradian.", "With a least direct gap of only 0.19 eV in r²SCAN+rVV10, the Raman strengths are rough, and in our test a gap of 1.2 eV gave ZnO the wrong strongest line. They grow fast as a gap narrows, so any error in the gap shows in them, and a laser of 2.33 eV that is near the real gap, or above it, gives other strengths, by resonance.", "Polar modes are given at their transverse frequencies, with only the Raman area that is scattered within about 15 cm⁻¹ of those. Their longitudinal and oblique waves scatter at other frequencies, up to 224 cm⁻¹, and are left out of the lines, the total and the shares.", "A separate calculation of its harmonic spectrum, by frozen waves, found no imaginary mode at its own wavevectors.", "The remaining notes are on the crystal's structure and ground state.", "In r²SCAN+rVV10, a gap as narrow as this crystal's is often half the real one, or less."]}, "run_times": {"this_property": ["r²SCAN+rVV10 finite-difference Γ-point phonons with their ground state, 2 runs (8 atoms): 40 s (256 k-points) and 56 s (686 k-points) on 16 vCPUs (AMD EPYC).", "r²SCAN DFPT permittivity and Born charges with their ground state (8 atoms, 256 k-points, 14×14×14 k-mesh for the density and further k-points of its own for the field's response): 31 s on 16 vCPUs (AMD EPYC).", "r²SCAN DFPT Raman tensors and χ⁽²⁾ with their ground state (8 atoms, 4×4×4 k-mesh, 9×9×9 k-mesh for the density and further k-points of its own for the field's response): 9.2 min on 16 vCPUs (AMD EPYC).", "Together these used 3.0 vCPU-hours."]}}